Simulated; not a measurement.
{"material": "A free film of tetragonal (P4₂/nmc) ZrO2 with (101) faces, 5 layers of cations thick, at -3% biaxial strain, bare", "series": ["A free film of tetragonal (P4₂/nmc) ZrO2 with (101) faces, 5 layers of cations thick, bare. What changes is the strain.", "A free film of a compound in the phase tetragonal (P4₂/nmc) with (101) faces, 5 layers of cations thick, at -3% biaxial strain, bare. What changes is the compound.", "A free film of ZrO2 with faces that come from the fluorite cube's {111}, 5 layers of cations thick, at -3% biaxial strain, bare. What changes is the phase and its face."], "method": "Plane-wave PAW DFT in VASP 6.6.1, with static nuclei and a 600 eV cutoff, on a neutral periodic film of Zr20O40 with 14 Å of vacuum and a dipole correction. It was cut from the crystal's r²SCAN+rVV10 structure (indexed on a cell of 3.595, 3.595 and 5.204 Å at 90.0°, 90.0° and 90.0°), with a face of 6.974 × 7.057 Å at 60.4°. Energies are on a 1×2 k-mesh that is shifted off Γ. Levels are on a 2×2 one with Γ, which can miss a band's edge, and so are HSE06's energies, as differences from r²SCAN+rVV10's. One-shot HSE06 is HSE06's energy and levels on r²SCAN+rVV10's orbitals, without self-consistency. There is no vibrational energy, substrate or electrode. The learned potential PET-MAD, with an electrostatic term of ours, relaxed 231 arrangements of a face on 1 cut between the layers of cations, with the inside held, and then 14 whole films. With its steps, r²SCAN+rVV10 relaxed 2 structures, and this is the lowest that keeps the phase. The others ended +0.01 eV from it. No larger cell was searched, and no other phase unless the film fell into it. Every atom was free, with no symmetry. The other functionals' values are single points on that structure and on its crystal's. By our own marks, a film keeps its phase if at most a twentieth of its middle layers' bonds break, as few are new, and as vectors they lie within 0.3 Å of the crystal's on average, and keep 40% of the differences between their lengths. A bond that moves by over 1.2 Å counts as broken.", "known_errors": ["r²SCAN+rVV10's bare surface energies, as means over Wulff shapes, against 17 measured on oxides, nearly all by calorimetry on powders: 28% off on average (our mark is 25%), and 7 are too large in size; the changes between them are 79% off (mark 50%), and 37 of 49 go the right way. This missed our marks. The measurements disagree too: monoclinic ZrO2 has 3.45 J/m² by its heat of solution (Radha et al., 2009), and 1.93 by that of adsorbing water (Drazin and Castro, 2015).", "r²SCAN+rVV10's shifts of the outer atoms, against 18 from diffraction on TiO2, Al2O3, MgO and ZnO: 64% off on average (our mark is 40%), and 12 are too large in size; 16 of 18 have the right sign. This missed our marks.", "The crystals' ionisation energies in HSE06, one-shot or self-consistent, against 9 from photoemission on oxides and GaN: 7% off on average (our mark is 10%), and 3 are too large in size; the changes between them are 71% off (mark 50%), and 24 of 27 go the right way. This missed our marks.", "A search with twice the effort, from another seed, found a lower form, by over 0.02 J/m², in 0 of 40 bare films that keep their phase. The largest gain was 0.00 J/m², or 0% of their mean surface energy.", "The records give the forms so found, but a film with no such start may have missed as much.", "In PBEsol, Quantum ESPRESSO's energies for each area differ from VASP's by 1.1% on average, in 82 of our bare films.", "On average over the 319 of our bare ZrO2 films that had both, one-shot HSE06 differs from self-consistent HSE06 by 0.2% in the energy for each area, +0.05 eV (+0.6%) in the ionisation energy and +0.12 eV (+2.4%) in the gap."], "thickness_at_the_crystal's_density_nm": 1.63, "r²SCAN+rVV10_phase": "Of the 44 bonds that its middle has as cut, it has broken 0, and it has made 0 new. As vectors they lie 0.18 Å from the crystal's, and have 69% of the differences between their lengths. The coordination there is 7.0. So it keeps its phase.", "energies": {"about": "The film's energy over that of its crystal under the same strain, for the area of its two faces, so it's their mean.", "surface_energy_J_per_m2": {"r²SCAN+rVV10": 1.326, "r²SCAN": 1.179, "PBEsol": 1.048, "LDA": 1.082, "one-shot HSE06": 1.077, "spread_as_percent_of_the_main_value": 21}, "the_compound's_usual_phase": "monoclinic (P2₁/c)", "the_film's_energy_over_that_phase's_crystal_meV_per_cation": {"r²SCAN+rVV10": 436.3, "r²SCAN": 401.0, "PBEsol": 370.7, "LDA": 383.8, "one-shot HSE06": 381.8}, "its_own_crystal's_part_of_that_meV_per_cation": {"r²SCAN+rVV10": 82.2, "r²SCAN": 86.1, "PBEsol": 90.8, "LDA": 94.9, "one-shot HSE06": 94.1}}, "r²SCAN+rVV10_stress": {"about": "The film's stress beyond its crystal's, as the mean of its two faces. It's positive where a face would shrink, and x is along the cell's first axis.", "surface_stress_N_per_m": {"xx": 0.21, "yy": -2.35, "xy": -0.01}, "the_crystal's_own_GPa": {"xx": -1.73, "yy": 3.52, "xy": -0.01}}, "levels_eV": {"the_top's_vacuum_over_the_bottom's": {"r²SCAN+rVV10": 0.01, "r²SCAN": 0.01, "PBEsol": 0.01, "LDA": 0.01}, "about_the_edges": "Against the vacuum beside each face. The film's own edges are its last filled and first empty levels, wherever in the film they lie. The crystal's edges are those of the bulk, placed by the mean potential at the middle layers' cations, so they leave out surface states and confinement.", "the_film's_own_edges": {"r²SCAN+rVV10": {"top": {"ionisation_energy": 7.46, "electron_affinity": 3.1}, "bottom": {"ionisation_energy": 7.45, "electron_affinity": 3.09}, "gap": 4.35}, "one-shot HSE06": {"top": {"ionisation_energy": 8.2, "electron_affinity": 2.62}, "bottom": {"ionisation_energy": 8.19, "electron_affinity": 2.61}, "gap": 5.58}}, "the_crystal's_edges": {"r²SCAN+rVV10": {"top": {"ionisation_energy": 7.86, "electron_affinity": 3.1}, "bottom": {"ionisation_energy": 7.85, "electron_affinity": 3.09}, "gap": 4.75}, "one-shot HSE06": {"top": {"ionisation_energy": 8.57, "electron_affinity": 2.62}, "bottom": {"ionisation_energy": 8.56, "electron_affinity": 2.61}, "gap": 5.96}}}, "r²SCAN+rVV10_structure": {"about": "Coordinations are Hoppe's effective ones, with their weighted bond lengths. An anion's charge is Bader's, with its hydrogens'. A face's anions are those down to 1.2 Å under its outer layer of cations.", "space_group_within_0.05_A": "P2_1/m", "its_cut_leaves_two_like_faces": true, "the_crystal": {"coordination": 6.2, "bond_A": 2.129, "bader_charge_e": 2.67, "anions": ["4 O on 3 cations at 2.11 Å, -1.32 e", "4 O on 4 cations at 2.23 Å, -1.36 e"]}, "layers_of_cations_from_the_top": {"coordination": [6.5, 7.2, 7.0, 7.2, 6.5], "bond_A": [2.165, 2.158, 2.155, 2.158, 2.165]}, "spacings_between_them_A": [3.013, 3.076, 3.075, 3.011], "their_changes_from_the_crystal's_percent": [-7.4, -5.4, -5.5, -7.4], "each_face's_anions_and_any_foreign_ones_inside": {"top": ["4 O on 3 cations at 2.19 Å", "4 O on 4 cations at 2.19 Å"], "bottom": ["4 O on 3 cations at 2.19 Å", "4 O on 4 cations at 2.19 Å"]}, "cell_A": [[6.974, 0.0, 0.0], [3.487, 6.135, 0.0], [0.0, 0.0, 28.0]], "fractional_positions": {"O": "0.7258 0.0482 0.7495; 0.2258 0.0482 0.7495; 0.7450 0.5092 0.7445; 0.2450 0.5093 0.7445; 0.3911 0.7170 0.6933; 0.8911 0.7171 0.6933; 0.4144 0.1708 0.6857; 0.9143 0.1708 0.6857; 0.0569 0.3856 0.6416; 0.5568 0.3856 0.6416; 0.0833 0.8326 0.6341; 0.5832 0.8326 0.6341; 0.7256 0.0480 0.5867; 0.2256 0.0480 0.5867; 0.7524 0.4947 0.5773; 0.2523 0.4947 0.5773; 0.8918 0.7156 0.5326; 0.3919 0.7156 0.5326; 0.4213 0.1567 0.5230; 0.9213 0.1567 0.5230; 0.0615 0.3766 0.4769; 0.5615 0.3766 0.4769; 0.0908 0.8179 0.4673; 0.5908 0.8179 0.4673; 0.2303 0.0388 0.4225; 0.7303 0.0388 0.4225; 0.2569 0.4857 0.4132; 0.7569 0.4857 0.4132; 0.3993 0.7010 0.3658; 0.8993 0.7010 0.3658; 0.4257 0.1484 0.3583; 0.9257 0.1484 0.3583; 0.5682 0.3631 0.3142; 0.0683 0.3630 0.3142; 0.0913 0.8170 0.3067; 0.5912 0.8171 0.3067; 0.7375 0.0246 0.2555; 0.2375 0.0246 0.2554; 0.7567 0.4861 0.2505; 0.2567 0.4861 0.2505", "Zr": "0.0707 0.3578 0.7177; 0.5707 0.3578 0.7177; 0.5676 0.8639 0.7170; 0.0676 0.8639 0.7170; 0.9047 0.1897 0.6110; 0.4047 0.1897 0.6110; 0.9041 0.6910 0.6085; 0.4041 0.6910 0.6085; 0.7420 0.5155 0.5021; 0.2420 0.5155 0.5021; 0.2408 0.0177 0.4978; 0.7408 0.0177 0.4978; 0.5784 0.8428 0.3914; 0.0784 0.8428 0.3914; 0.0778 0.3441 0.3889; 0.5778 0.3441 0.3889; 0.9146 0.6704 0.2829; 0.4146 0.6704 0.2829; 0.4117 0.1763 0.2823; 0.9117 0.1763 0.2822"}}, "run_times": ["a crystal's r²SCAN+rVV10 relaxation in VASP, with steps from PET-MAD, 10 runs (12 to 24 atoms): 274 to 1,537 s each on 16 vCPUs (AMD EPYC, Intel Xeon).", "a crystal's r²SCAN+rVV10 relaxation in VASP, with steps from PET-MAD, 3 runs (12 atoms): 330 to 2,015 s each on 8 vCPUs (Intel Xeon).", "a search of the faces with the learned potential PET-MAD, 2 runs (60 atoms): 185 to 288 s each on 16 vCPUs (Intel Xeon).", "a film's r²SCAN+rVV10 relaxation in VASP, with steps from PET-MAD, 3 runs (60 atoms): 685 to 1,149 s each on 16 vCPUs (AMD EPYC).", "a film's single points in VASP, in r²SCAN+rVV10, r²SCAN, PBEsol and the LDA, with Bader's charges by critic2 (60 atoms): 580 s on 16 vCPUs (AMD EPYC).", "a film's one-shot HSE06 single point in VASP, after one in r²SCAN+rVV10 (60 atoms): 664 s on 16 vCPUs (AMD EPYC).", "a crystal's single points in VASP, in r²SCAN+rVV10, r²SCAN, PBEsol and the LDA, with Bader's charges by critic2, 2 runs (12 atoms): 263 to 284 s each on 8 vCPUs (AMD EPYC, Intel Xeon).", "a crystal's one-shot HSE06 single point in VASP, after one in r²SCAN+rVV10, 4 runs (12 atoms): 183 to 392 s each on 8 vCPUs (AMD EPYC).", "a crystal's single points in VASP, in r²SCAN+rVV10, r²SCAN, PBEsol and the LDA, with Bader's charges by critic2, 2 runs (12 atoms): 155 to 179 s each on 16 vCPUs (AMD EPYC)."]}